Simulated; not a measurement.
{"material": "amorphous Hf₆₅Al₂₈Zr₇ oxide", "family": "amorphous high-κ oxides", "design": {"base": "Hf", "second": "Zr", "second_percent": 7, "third": "Al", "third_percent": 28, "fourth": null, "fourth_percent": 0, "nitrogen": 0}, "nominal_atomic_percent": {"Al": 9.79, "Hf": 22.73, "O": 65.03, "Zr": 2.45}, "method": "One cell of this glass, which learned potentials quenched from the melt and DFT then relaxed. One cell's values scatter about the glass's. Springs kept the hot anions from pairing. So fast a quench leaves more disorder than a real glass has, and the composition may really crystallise or unmix. VASP then calculated the cells in r²SCAN+rVV10 at one k-point, without spin. A cell counts as relaxed if no force is over 0.15 eV/Å. A learned potential proposes how the ions follow a strain or a field, and directions in which it slides are pinned. That can leave one cell's modulus a fifth too high. The moduli are Voigt's averages, an upper bound. Neighbours are counted within 1.32 times the cation's usual distance to its three nearest anions, and their means are over the cations. The mean bond length averages each kind of bond's median. The formation energy is from the elements' crystals and molecules, whose runs had their own cutoff and k-meshes, with no correction. The electrons' responses are plain r²SCAN's. The spectrum is of independent electrons on a finer mesh, with the empty bands raised by HSE06's shift. Tauc's line is fitted where α is 30,000 to 200,000 per cm, and no gap is given where it ends well below the cells' lowest transitions. The index is at 633 nm, from ε∞ in a finite field, with that spectrum's dispersion.", "check_against_measurements": {"summary": "Against measurements on dense films and bulk glasses of oxides and oxynitrides, this method's mean error, and its root-mean-square error in a change, were: density 1% low and 5% (45 cases); Young's modulus 18% low and 21% (29 cases); index 1% high and 3% (34 cases); dielectric constant κ 3% low and 37% (76 cases); Tauc gap 13% low and 23% (31 cases, and 1 with no value). Over amorphous materials of all sorts, they were 1% high and 2% for 50 bond lengths, and 1% high and 13% for 53 coordination numbers. No formation energy or thermal conductivity was compared.", "properties": {"density": {"bar": "met", "least_change_taken_as_resolved": "12%"}, "Young's modulus": {"bar": "missed, with an error in a change of 21% (23% among films), against a bar of 11% and 64% for predicting no change", "least_change_taken_as_resolved": "26%"}, "refractive index": {"bar": "missed, with an error in a change of 4.1% among films, against a bar of 3.5% and 19% for predicting no change", "least_change_taken_as_resolved": "7%"}, "dielectric constant κ": {"bar": "missed, with an error in a change of 37% (45% among films), against a bar of 15% and 90% for predicting no change", "least_change_taken_as_resolved": "57%"}, "Tauc gap": {"bar": "missed, with an error in a change of 23%, against a bar of 9% and 39% for predicting no change", "least_change_taken_as_resolved": "26%"}, "mean bond length": {"bar": "missed, with an error in a change of 2.7% among films, against a bar of 2% and 22% for predicting no change", "least_change_taken_as_resolved": "4%"}, "mean coordination number": {"bar": "missed, with an error in a change of 13% (15% among films), against a bar of 10% and 69% for predicting no change", "least_change_taken_as_resolved": "17%"}}}, "atoms_in_the_cell": {"Al": 10, "Hf": 23, "O": 67, "Zr": 3}, "density_g_per_cm3": 7.729, "youngs_modulus_gpa": 152.19, "mean_coordination": 6.028, "mean_bond_length_angstrom": 2.056, "formation_energy_ev_per_atom": -3.591, "bulk_modulus_gpa": 127.543, "shear_modulus_gpa": 58.484, "failures": [], "structure_from_the_learned_potential": {"cubic_cell_side_angstrom": 10.749, "positions_angstrom": {"Al": [[5.84, 2.011, 0.306], [8.123, 7.489, 1.204], [1.579, 7.179, 7.178], [7.275, 6.918, 9.117], [4.208, 1.974, 6.47], [3.15, 0.618, 4.03], [0.98, 9.867, 5.873], [5.08, 9.323, 2.708], [5.978, 9.266, 5.13], [4.992, 6.529, 4.468]], "Hf": [[2.425, 10.556, 8.406], [0.359, 2.97, 10.404], [4.68, 7.478, 7.845], [9.933, 5.084, 8.043], [8.843, 10.354, 5.97], [3.001, 8.541, 10.69], [3.288, 4.713, 6.923], [7.694, 5.174, 3.286], [8.838, 2.957, 5.534], [5.343, 6.412, 1.199], [2.711, 0.795, 1.193], [2.937, 5.269, 9.955], [5.769, 10.254, 8.506], [0.16, 6.006, 1.036], [6.385, 4.116, 8.068], [10.151, 8.665, 9.087], [3.533, 3.862, 2.384], [7.987, 6.844, 6.234], [6.276, 1.615, 3.717], [0.498, 9.275, 2.919], [0.345, 5.748, 4.5], [0.436, 2.816, 2.89], [8.363, 0.092, 0.89]], "O": [[1.373, 1.514, 9.12], [10.091, 3.765, 1.467], [4.327, 6.902, 10.101], [7.528, 10.601, 7.601], [7.807, 1.083, 5.045], [10.329, 9.636, 4.755], [9.558, 4.534, 4.017], [6.549, 0.709, 9.972], [8.932, 2.18, 10.649], [2.046, 8.793, 6.776], [9.704, 1.366, 6.87], [9.214, 10.383, 9.814], [2.389, 1.971, 3.106], [6.337, 6.248, 7.731], [6.273, 8.405, 9.047], [8.975, 5.962, 1.806], [8.632, 7.44, 8.147], [1.852, 6.833, 0.222], [4.377, 5.703, 3.047], [4.019, 0.003, 2.603], [7.623, 8.748, 5.538], [9.838, 10.354, 2.096], [4.236, 4.794, 0.715], [4.876, 8.26, 4.154], [10.32, 2.043, 4.409], [6.836, 7.001, 2.49], [4.322, 6.295, 6.073], [10.015, 3.036, 8.611], [7.088, 6.528, 0.048], [6.289, 10.229, 3.663], [7.513, 9.14, 1.096], [6.697, 6.102, 4.841], [6.5, 3.324, 10.021], [1.635, 0.578, 6.657], [8.288, 4.818, 6.651], [4.37, 4.519, 8.662], [0.25, 6.836, 8.231], [6.843, 1.422, 1.737], [2.655, 2.89, 6.273], [10.242, 4.993, 10.15], [4.518, 8.317, 1.396], [1.578, 4.476, 3.295], [9.792, 7.658, 0.23], [7.447, 2.552, 7.44], [4.526, 0.961, 5.079], [1.756, 4.201, 0.565], [8.06, 5.044, 9.087], [9.81, 6.837, 5.561], [10.651, 4.023, 6.337], [1.314, 9.184, 9.488], [3.372, 10.667, 10.351], [10.303, 9.589, 7.272], [1.74, 5.943, 5.911], [1.897, 9.558, 1.484], [4.248, 0.853, 7.85], [7.348, 3.34, 4.186], [2.874, 6.51, 8.154], [5.075, 3.515, 6.535], [1.909, 10.136, 4.263], [6.83, 4.396, 1.682], [5.258, 9.114, 6.708], [0.851, 1.64, 1.135], [4.861, 2.992, 3.426], [1.66, 4.191, 8.474], [4.151, 2.222, 0.874], [3.843, 9.071, 8.79], [0.456, 7.178, 2.948]], "Zr": [[8.524, 1.408, 8.685], [8.216, 4.224, 0.242], [0.855, 2.406, 7.252]]}}, "structure_relaxed_by_dft": {"cubic_cell_side_angstrom": 10.712, "positions_angstrom": {"Al": [[5.813, 2.022, 0.308], [8.105, 7.478, 1.206], [1.58, 7.16, 7.156], [7.26, 6.899, 9.091], [4.191, 1.963, 6.44], [3.139, 0.596, 4.015], [0.977, 9.821, 5.845], [5.096, 9.291, 2.679], [5.95, 9.263, 5.114], [4.969, 6.521, 4.448]], "Hf": [[2.42, 10.522, 8.365], [0.352, 2.956, 10.349], [4.663, 7.448, 7.826], [9.9, 5.095, 8.014], [8.815, 10.324, 5.946], [2.998, 8.504, 10.654], [3.279, 4.697, 6.894], [7.659, 5.155, 3.278], [8.772, 2.95, 5.525], [5.333, 6.375, 1.19], [2.689, 0.773, 1.188], [2.922, 5.245, 9.919], [5.748, 10.213, 8.495], [0.188, 5.942, 1.076], [6.371, 4.112, 8.022], [10.127, 8.642, 9.076], [3.498, 3.847, 2.364], [7.942, 6.836, 6.221], [6.24, 1.611, 3.7], [0.49, 9.211, 2.907], [0.335, 5.679, 4.531], [0.408, 2.777, 2.88], [8.327, 0.107, 0.887]], "O": [[1.353, 1.512, 9.071], [10.047, 3.758, 1.455], [4.324, 6.869, 10.061], [7.508, 10.557, 7.581], [7.758, 1.085, 5.045], [10.287, 9.572, 4.731], [9.507, 4.489, 3.998], [6.536, 0.709, 9.958], [8.921, 2.174, 10.608], [2.059, 8.764, 6.75], [9.673, 1.359, 6.848], [9.177, 10.357, 9.775], [2.356, 1.944, 3.104], [6.333, 6.238, 7.696], [6.26, 8.374, 9.036], [8.938, 5.926, 1.788], [8.621, 7.412, 8.125], [1.843, 6.801, 0.221], [4.354, 5.683, 3.036], [4.027, 0.009, 2.585], [7.594, 8.722, 5.511], [9.807, 10.329, 2.091], [4.217, 4.768, 0.705], [4.858, 8.249, 4.136], [10.267, 2.006, 4.409], [6.82, 6.99, 2.49], [4.31, 6.285, 6.056], [9.975, 3.055, 8.555], [7.084, 6.494, 0.052], [6.295, 10.2, 3.636], [7.46, 9.12, 1.094], [6.666, 6.08, 4.829], [6.493, 3.311, 9.972], [1.635, 0.578, 6.609], [8.24, 4.791, 6.628], [4.379, 4.524, 8.625], [0.268, 6.826, 8.222], [6.831, 1.45, 1.726], [2.643, 2.879, 6.229], [10.219, 4.984, 10.112], [4.514, 8.287, 1.382], [1.542, 4.456, 3.264], [9.764, 7.652, 0.252], [7.413, 2.534, 7.39], [4.517, 0.923, 5.069], [1.739, 4.188, 0.579], [8.039, 5.039, 9.051], [9.785, 6.793, 5.59], [10.626, 4.045, 6.283], [1.317, 9.158, 9.46], [3.373, 10.639, 10.301], [10.286, 9.56, 7.246], [1.756, 5.92, 5.9], [1.898, 9.52, 1.48], [4.237, 0.861, 7.826], [7.297, 3.331, 4.167], [2.863, 6.487, 8.138], [5.059, 3.502, 6.499], [1.901, 10.071, 4.232], [6.768, 4.401, 1.672], [5.253, 9.083, 6.697], [0.838, 1.632, 1.121], [4.809, 2.965, 3.425], [1.668, 4.174, 8.443], [4.124, 2.219, 0.868], [3.835, 9.038, 8.763], [0.439, 7.121, 2.958]], "Zr": [[8.49, 1.413, 8.656], [8.192, 4.242, 0.248], [0.841, 2.398, 7.202]]}}, "run_times": ["melt and quench on the learned potential PET-MAD-S 1.6 (with VASP's single points, to correct its pressure), 6 runs (100 to 103 atoms): 4,215 to 7,000 s each on 4 vCPUs (AMD EPYC, Intel Xeon).", "r²SCAN+rVV10 relaxation in VASP, 6 runs (100 to 103 atoms): 258 to 512 s each on 16 vCPUs (AMD EPYC, Intel Xeon).", "r²SCAN response to a field in VASP, 4 runs (100 to 103 atoms): 1,171 to 2,415 s each on 16 vCPUs (AMD EPYC).", "r²SCAN+rVV10 force constants in VASP, 4 runs (100 to 103 atoms): 611 to 1,285 s each on 16 vCPUs (AMD EPYC, Intel Xeon).", "r²SCAN+rVV10 elastic constants in VASP, 6 runs (100 to 103 atoms): 787 to 1,436 s each on 16 vCPUs (AMD EPYC, Intel Xeon).", "HSE06 levels in VASP, 4 runs (100 to 103 atoms): 172 to 316 s each on 16 vCPUs (AMD EPYC, Intel Xeon).", "r²SCAN optical spectrum in VASP, 4 runs (100 to 103 atoms): 576 to 942 s each on 16 vCPUs (AMD EPYC, Intel Xeon)."]}